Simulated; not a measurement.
{"formula": "Fe13Ir3", "space_group": "P4/mmm", "property": "relaxed structure and formation energy", "method": {"name": "r²SCAN", "program": "dft", "known_error": "On magnetic metals in our tests, it missed measured formation enthalpies by 0.08 eV per atom and volumes by 2% on average. Its competing phases and elements may have used any of our builds. Put on one zero, their energies agreed within 0.13 meV per atom in nine of ten, but about one magnetic run in fifty ended in another state."}, "notes": ["A learned potential took the relaxation's first steps, and DFT finished it. No distortion of lower symmetry was looked for, except any that an order of spins or orbitals brings, so the crystal may be unstable against one.", "The values with spin–orbit coupling rest on a further run, with no atom moved and the spins started along c. All the others leave it out.", "The hull is built from a list of measured and predicted phases of these elements, in the same method. Most of those were relaxed by a learned potential and then loosely by DFT, which in a few left the potential's cell as it was.", "In our tests the cohesive energies of 22 transition metals missed by 0.4 eV per atom on average, and a compound carries its elements' errors in proportion.", "The states at the Fermi level are averaged over about 0.1 eV.", "A label such as Fe1 counts that element's sites, in the structure's order.", "The formation energy is relative to ferromagnetic bcc Fe and fcc Ir.", "Our list of phases has no other structure of this formula, so none was compared.", "r²SCAN puts the magnetic metals Cr, Fe and Co too low in energy beside many of their compounds, so one that has been made can seem unstable, most of all where that element is among its competing phases. In our tests, the formation energies of CoSb, Co₂P, Zr₂Co, HfCo₂, FeGe, FeSi and Cr₃Si lay about 0.1 to 0.2 eV per atom above measured ones, but those of Pt's alloys with Cr or Fe (CrPt₃, FePt, FePt₃ and Fe₃Pt) lay about as far below.", "The magnetic orders were compared without spin–orbit coupling, which is strong on Ir, and can change which is lowest.", "r²SCAN can give a metal moments that are too large, or that the real one lacks, and can choose the wrong order."], "values": {"formation_energy_eV_per_atom": -0.133, "energy_above_hull_meV_per_atom": 0, "cohesive_energy_eV_per_atom": 5.26, "band_gap_eV": 0.0, "states_at_fermi_level_per_eV_per_atom": 0.42, "unenhanced_sommerfeld_coefficient_mJ_per_K2_per_mol_of_atoms": 0.98, "density_g_per_cm3": 10.85, "volume_Å3_per_atom": 12.46, "magnetic_order": "ferromagnetic", "kind_of_order_is_decided_in_this_method": true, "net_moment_μB_per_formula_unit": 38.75, "formation_energy_with_spin_orbit_eV_per_atom": -0.134, "band_gap_with_spin_orbit_eV": 0.0, "states_at_fermi_level_with_spin_orbit_per_eV_per_atom": 0.4, "dimensions_of_bonding": 3, "is_polar": false, "nearest_neighbours_Å": {"Fe–Fe": 2.5, "Fe–Ir": 2.52}, "neighbours": {"Fe1 and Fe3": "12 Fe (8 at 2.50 to 2.52 and 4 at 2.91 to 2.92 Å) and 2 Ir at 2.91 to 2.92 Å", "Fe2": "10 Fe (8 at 2.54 and 2 at 2.91 Å) and 4 Ir at 2.92 Å", "Fe4": "11 Fe (5 at 2.50 to 2.54 and 6 at 2.88 to 2.96 Å) and 3 Ir (1 at 2.52, 1 at 2.54 and 1 at 2.56 Å)", "Ir1": "14 Fe (8 at 2.52, 2 at 2.91 and 4 at 2.92 Å)", "Ir2 and Ir3": "12 Fe (8 at 2.54 to 2.56 and 4 at 2.92 Å) and 2 Ir at 2.91 Å"}, "lowest_mixture_of_other_formulas": [{"formula": "Fe5Ir", "space_group": "Cmmm", "share_of_atoms": 0.75, "formation_energy_eV_per_atom": -0.119, "structure_is_from": "Alexandria"}, {"formula": "Fe3Ir", "space_group": "P4/mmm", "share_of_atoms": 0.25, "formation_energy_eV_per_atom": -0.164, "structure_is_by_analogy": true}], "energy_above_that_mixture_meV_per_atom": -3}, "structure": {"cell": {"a": 5.85, "c": 5.826}, "sites": [["Fe", "1a", 0, 0, 0], ["Fe", "2e", 0, 0.5, 0.5], ["Fe", "2f", 0, 0.5, 0], ["Fe", "8r", 0.2472, 0.2472, 0.2471], ["Ir", "1b", 0, 0, 0.5], ["Ir", "1c", 0.5, 0.5, 0], ["Ir", "1d", 0.5, 0.5, 0.5]], "relaxed_in": "r²SCAN", "before_relaxation": {"source": "a calculated one, made by putting other elements into a structure from the Materials Project or the Crystallography Open Database and relaxing it with the learned potential PET-OMat", "space_group": "P4/mmm", "cell": {"a": 5.85, "c": 5.841}, "sites": [["Fe", "1a", 0, 0, 0], ["Fe", "2e", 0, 0.5, 0.5], ["Fe", "2f", 0, 0.5, 0], ["Fe", "8r", 0.2466, 0.2466, 0.2462], ["Ir", "1b", 0, 0, 0.5], ["Ir", "1c", 0.5, 0.5, 0], ["Ir", "1d", 0.5, 0.5, 0.5]]}}, "notes_on_the_results": {"notes": ["The relaxed crystal is itself among the listed phases, one built by analogy."]}, "run_times": {"relaxation_and_ground_state": ["The learned potential PET-OMat, first guess at the structure, which DFT may not use (16 atoms): 9 s on 4 vCPUs (AMD EPYC).", "r²SCAN single point (16 atoms, 48 k-points, spin-polarised): 30 s on 4 vCPUs (Intel Xeon).", "r²SCAN single point (16 atoms, 432 k-points, spin-polarised): 13 s on 16 vCPUs (AMD EPYC).", "r²SCAN relaxation (16 atoms, 200 k-points, spin-polarised, 5 steps): 70 s on 4 vCPUs (Intel Xeon).", "r²SCAN single point, 12 runs (16 atoms, light settings): from 13 s (150 k-points) to 50 s (150 k-points, spin-polarised) on 4 vCPUs (AMD EPYC), summing to 5.7 min.", "r²SCAN single point, 5 runs (spin-polarised): from 16 s (16 atoms, 150 k-points, light settings) to 80 s (32 atoms, 216 k-points) on 16 vCPUs (AMD EPYC), summing to 3.5 min.", "r²SCAN single point, 2 runs (16 atoms, 150 k-points, spin-polarised, light settings): 83 to 87 s each on 4 vCPUs (AMD EPYC).", "r²SCAN single point (32 atoms, 72 k-points, spin-polarised, light settings): 85 s on 16 vCPUs (AMD EPYC).", "r²SCAN relaxation, 3 runs (spin-polarised): from 25 s (16 atoms, 200 k-points, 2 steps) to 78 s (32 atoms, 100 k-points, 6 steps) on 16 vCPUs (AMD EPYC), summing to 2.9 min.", "r²SCAN single point with band energies (16 atoms, 432 k-points, bands at 125 k-points, spin-polarised): 24 s on 16 vCPUs (AMD EPYC).", "r²SCAN single point with density of states (16 atoms, 5×5×5 k-mesh, 10×10×10 k-mesh for the density of states, spin-polarised): 51 s on 4 vCPUs (AMD EPYC 9R45).", "r²SCAN+SOC single point with density of states (16 atoms, 5×5×5 k-mesh, 10×10×10 k-mesh for the density of states): 7.6 min on 16 vCPUs (Intel Xeon).", "Together these used 5.0 vCPU-hours."]}}